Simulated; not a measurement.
{"material": "AlN with Ca on 16.7% of the cation sites and Hf on 16.7% of the cation sites, as a (0001) film at +2% biaxial strain", "series": ["AlN with 8 X on cation sites and 8 Hf on cation sites, in a cell of 48 formula units, as a film at +2% strain: the element X changes", "AlN with 8 Ca on cation sites and 8 X on cation sites, in a cell of 48 formula units, as a film at +2% strain: the element X changes", "AlN with n Ca on cation sites and n Hf on cation sites, in a cell of 48 formula units, as a film at +2% strain: the number n changes", "AlN with 8 Ca on cation sites and 8 Hf on cation sites, in a cell of 48 formula units, as a film: the strain changes"], "method": "Plane-wave PAW DFT in our DFT code, with static nuclei, in a neutral periodic cell of 48 formula units, Al32Ca8Hf8N48. Structures were searched with the learned potential PET-MAD, which also proposed the steps, and relaxed on r²SCAN+rVV10's forces at the k-point (¼, ¼, ¼). Values in r²SCAN, PBEsol and LDA are each relaxed again in that functional, on its own lattice, and HSE06's are single points on the r²SCAN+rVV10 structures. Energies, gaps and charges are taken on four k-points that include Γ, after a search for lower electronic states, which also tries spin in the main method, and in the others if the gap is narrow. A gap is between the last filled and the first empty level there, a defect's included. The smooth cutoff is centred at 570 eV, or 510 eV in HSE06. The film is a bulk cell with no surfaces, whose plane is held at this strain from the same composition's stress-free wurtzite phase (positive is tensile). Its height is free. The cations are in one fixed quasi-random arrangement. Coordinations are Hoppe's effective ones, with their weighted bond lengths. The dopants' and vacancies' sites aren't searched again in the reversed state, so it can differ in energy. Uniform reversal is a climbing elastic band on which the columns of atoms along c are held in step. The atoms are otherwise free. A barrier is its top over the starting state. That top wasn't tested for a second unstable direction, so a lower way may lie beside it. The polarisation is half the charge that a reversal moves along c, by Berry phases. Those phases, and the images' and the reversed state's energies, are at (¼, ¼, ¼). The steepest slope is the field along c at which the band's own path would run downhill throughout. Nothing is relaxed in a field, so it only estimates the intrinsic coercive field. Real films switch by nuclei and moving walls, at lower fields. The free path holds no atoms, and its barrier depends on the cell's size. It was searched with PET-MAD, on which its way between the saddles rests. The other methods have only the saddle that is highest in the main one.", "known_errors": ["The checks against measurements give mean differences, for r²SCAN+rVV10 unless another method is named. Our marks were set beforehand. A value's is in brackets, and changes between compositions or stresses have to be within 50% of their size, with 80% going the right way.", "The polarisation, against the remanent one of AlScN, AlBN, AlYN, AlGdN, GaScN and ZnMgO films: 7% off on 15 values (mark 10%); the changes are 37% off; 6 of 6 go the right way. This met our marks.", "The steepest slope of a uniform reversal's energy against its polarisation, in stress-free cells, against alloy films' coercive fields: 4.0 times as large on 9 values (mark 50%). This missed our marks. In clamped AlScN it's 6 times. Films switch by nuclei and moving walls.", "That slope's relative changes, against those of coercive fields: the changes are 39% off; 12 of 14 go the right way. This met our marks.", "Barriers have no measured values. Other dopants weren't checked, nor the effects of vacancies.", "VASP's r²SCAN+rVV10 differs by 1% on 6 barriers (of 228 meV per formula unit on average).", "In undoped crystals, on 24 barriers (of 409 meV per formula unit on average), the differences from the RPA are 3% for r²SCAN+rVV10, 4% for r²SCAN, 8% for PBEsol, 4% for LDA and 2% for HSE06.", "The free path is searched twice, the second time harder, and the lower sound one is kept. ", "Our DFT code warns that the Berry phases' mesh is coarse, but 2×2×4 k-points changed 7 polarisations by 0.2% at most.", "Another quasi-random arrangement of the dopants changed 12 uniform barriers by 4% on average, and 19 meV per formula unit at most."], "starting_state": {"r²SCAN+rVV10": {"a_A": 3.364, "c_A": 5.029, "c_over_a": 1.495, "mean_u": 0.3993, "least_and_most_buckling_of_a_column_A": [0.13, 0.69], "volume_per_cation_site_A3": 24.64, "by_element": {"Al": {"coordination": 3.8, "bond_A": 1.924, "bader_charge_e": 2.48}, "Ca": {"coordination": 4.2, "bond_A": 2.303, "bader_charge_e": 1.44}, "Hf": {"coordination": 4.0, "bond_A": 2.061, "bader_charge_e": 2.31}, "N": {"coordination": 3.5, "bond_A": 1.96, "bader_charge_e": -2.28}}, "mean_stress_in_the_plane_GPa": 5.3}, "gap_eV": {"r²SCAN+rVV10": 2.08, "HSE06": 2.87}}, "uniform_reversal": {"by the layered hexagonal structure": {"motion": "Each buckled layer flattens, and buckles the other way.", "barrier_meV_per_formula_unit": {"r²SCAN+rVV10": 199.0, "r²SCAN": 209.0, "PBEsol": 162.5, "LDA": 157.0, "HSE06": 204.2}, "polarisation_uC_per_cm2": {"r²SCAN+rVV10": 100.7, "r²SCAN": 101.2, "PBEsol": 99.0, "LDA": 99.4}, "steepest_slope_as_a_field_there_and_back_MV_per_cm": {"r²SCAN+rVV10": [20.5, 20.7], "r²SCAN": [21.2, 21.4], "PBEsol": [17.4, 17.4], "LDA": [17.5, 17.3]}, "reversed_state's_energy_meV_per_formula_unit": {"r²SCAN+rVV10": -16.8, "r²SCAN": -15.2, "PBEsol": -16.0, "LDA": -17.7}, "r²SCAN+rVV10": {"anions'_mean_travel_against_the_cations_A": 0.999, "effective_charge_of_an_anion_over_that_travel_e": -3.1, "images": {"charge_switched_uC_per_cm2": [0.0, 6.5, 16.4, 30.7, 49.8, 72.5, 97.1, 125.6, 151.1, 171.3, 185.5, 195.0, 201.4], "energy_meV_per_formula_unit": [0.0, 9.2, 37.4, 82.5, 135.9, 180.9, 198.6, 175.5, 122.0, 65.6, 20.9, -7.4, -16.8], "largest_force_left_eV_per_A": 0.04}}, "top": {"r²SCAN+rVV10": {"a_A": 3.364, "c_A": 4.547, "c_over_a": 1.352, "mean_u": 0.4955, "least_and_most_buckling_of_a_column_A": [-0.01, 0.06], "volume_per_cation_site_A3": 22.28, "by_element": {"Al": {"coordination": 3.7, "bond_A": 1.9, "bader_charge_e": 2.5}, "Ca": {"coordination": 4.7, "bond_A": 2.231, "bader_charge_e": 1.39}, "Hf": {"coordination": 4.4, "bond_A": 2.066, "bader_charge_e": 2.32}, "N": {"coordination": 3.5, "bond_A": 1.949, "bader_charge_e": -2.29}}, "mean_stress_in_the_plane_GPa": -12.9}, "gap_eV": {"r²SCAN+rVV10": 1.17, "HSE06": 1.86}}}}, "lowest_free_path_found": {"search": "PET-MAD relaxed 10 paths, towards 1 reversed state. The one that was kept, by its r²SCAN+rVV10 top, began as the route by the layered hexagonal structure, taken by single columns. It has 16 high summits in PET-MAD, of which r²SCAN+rVV10 refined 1.", "barrier_meV_per_formula_unit": {"r²SCAN+rVV10": 41.1, "r²SCAN": 40.5, "PBEsol": 37.9, "LDA": 37.9, "HSE06": 39.6}, "r²SCAN+rVV10": {"barrier_eV_per_cell": 1.97, "barrier_over_the_lowest_uniform_one": 0.21, "columns_at_the_top": {"under a fifth of the way": 10, "on their way": 3, "over four fifths of the way": 11}}, "top": {"r²SCAN+rVV10": {"a_A": 3.364, "c_A": 5.02, "c_over_a": 1.492, "mean_u": 0.5004, "least_and_most_buckling_of_a_column_A": [-0.63, 0.64], "volume_per_cation_site_A3": 24.6, "by_element": {"Al": {"coordination": 3.9, "bond_A": 1.92, "bader_charge_e": 2.48}, "Ca": {"coordination": 4.3, "bond_A": 2.312, "bader_charge_e": 1.44}, "Hf": {"coordination": 4.0, "bond_A": 2.064, "bader_charge_e": 2.33}, "N": {"coordination": 3.5, "bond_A": 1.955, "bader_charge_e": -2.28}}, "mean_stress_in_the_plane_GPa": 4.0}, "gap_eV": {"r²SCAN+rVV10": 2.55, "HSE06": 3.25}}}, "changes": {"from": "AlN with Ca on 16.7% of the cation sites and Hf on 16.7% of the cation sites, as a (0001) film at 0% biaxial strain", "the barrier to uniform reversal by the layered hexagonal structure, in meV per formula unit": {"r²SCAN+rVV10": -113.3, "r²SCAN": -111.4, "PBEsol": -110.5, "LDA": -114.3, "HSE06": -111.9, "methods_agree_on_the_sign": "yes"}, "the barrier on the lowest free path found, in meV per formula unit": {"r²SCAN+rVV10": 1.6, "r²SCAN": 3.8, "PBEsol": -1.2, "LDA": -3.5, "HSE06": 4.9, "methods_agree_on_the_sign": "no"}, "the polarisation that reverses by the layered hexagonal structure, in μC/cm²": {"r²SCAN+rVV10": -11.5, "r²SCAN": -11.2, "PBEsol": -12.3, "LDA": -12.9, "methods_agree_on_the_sign": "yes"}}, "r²SCAN+rVV10_structure_at_the_top_by_the_layered_hexagonal_structure": {"cell_A": [[10.092, 0.0, 0.0], [0.0, 11.653, 0.0], [0.0, 0.0, 9.095]], "fractional_positions": {"Al": "0.0041 0.0204 0.9758; 0.1599 0.2520 0.9800; 0.9971 0.1607 0.2414; 0.9931 0.0054 0.4742; 0.1570 0.2516 0.4710; 0.9951 0.1707 0.7094; 0.1533 0.4162 0.7150; 0.9888 0.6777 0.2289; 0.1646 0.9314 0.2288; 0.9883 0.5024 0.4772; 0.9844 0.6692 0.7182; 0.1593 0.9215 0.7230; 0.3292 0.1661 0.2344; 0.5035 0.4058 0.2380; 0.5031 0.2470 0.4858; 0.3340 0.4977 0.9719; 0.5100 0.7317 0.9537; 0.5106 0.9162 0.2336; 0.5203 0.7466 0.4977; 0.5159 0.9054 0.7238; 0.8384 0.2454 0.9655; 0.6663 0.1615 0.2423; 0.6763 0.9953 0.4791; 0.8296 0.2431 0.4853; 0.6708 0.1604 0.7161; 0.8376 0.4089 0.7166; 0.6655 0.4899 0.9589; 0.8379 0.9283 0.2193; 0.6744 0.4969 0.4941; 0.8276 0.7600 0.4854; 0.6853 0.6621 0.7254; 0.8428 0.9275 0.7286", "Ca": "0.1627 0.4136 0.2255; 0.3478 0.9945 0.9750; 0.3478 0.0006 0.4788; 0.3156 0.1560 0.7219; 0.5041 0.4167 0.7236; 0.3326 0.6826 0.7256; 0.6653 0.0058 0.9749; 0.8180 0.7670 0.9678", "Hf": "0.9963 0.4993 0.9658; 0.1601 0.7609 0.9718; 0.1541 0.7561 0.4772; 0.4998 0.2523 0.9744; 0.3422 0.6707 0.2226; 0.3310 0.4934 0.4835; 0.8278 0.4051 0.2320; 0.6736 0.6617 0.2264", "N": "0.9982 0.0042 0.2313; 0.1575 0.2296 0.2338; 0.9928 0.1673 0.4760; 0.1443 0.4198 0.4768; 0.0080 0.0111 0.7142; 0.1373 0.2635 0.7127; 0.0002 0.1783 0.9708; 0.1728 0.4166 0.9652; 0.9768 0.5205 0.2175; 0.1550 0.7557 0.2237; 0.9818 0.6623 0.4718; 0.1458 0.9217 0.4598; 0.9916 0.5041 0.7235; 0.1314 0.7625 0.7199; 0.9992 0.6669 0.9707; 0.1469 0.9270 0.9874; 0.3410 0.9966 0.2289; 0.5036 0.2455 0.2270; 0.3309 0.1969 0.4607; 0.5158 0.4115 0.4694; 0.3365 0.9514 0.7237; 0.5140 0.2326 0.7288; 0.3188 0.1832 0.9906; 0.4978 0.4261 0.9826; 0.3562 0.5003 0.2319; 0.5108 0.7550 0.2315; 0.3423 0.6749 0.4677; 0.5323 0.8993 0.4724; 0.3089 0.4960 0.7101; 0.5345 0.7443 0.7168; 0.3383 0.6602 0.9832; 0.5151 0.8795 0.9795; 0.6720 0.0010 0.2405; 0.8334 0.2333 0.2345; 0.6661 0.1643 0.4719; 0.8344 0.4109 0.4741; 0.6730 0.0002 0.7092; 0.8301 0.2483 0.7122; 0.6792 0.1871 0.9815; 0.8244 0.4061 0.9718; 0.6584 0.4860 0.2295; 0.8377 0.7663 0.2336; 0.6760 0.6572 0.4686; 0.8402 0.9198 0.4838; 0.6958 0.5055 0.7188; 0.8324 0.7560 0.7077; 0.6556 0.6420 0.9794; 0.8581 0.9414 0.9596"}}, "run_times": ["one route's r²SCAN+rVV10 relaxations and elastic bands in our DFT code, with starts and steps from PET-MAD (96 atoms): 791 s on 8 vCPUs (AMD EPYC 9755).", "a search for paths with PET-MAD, and its r²SCAN+rVV10 saddles in our DFT code, 2 runs (96 atoms): 2,994 to 5,136 s each on 16 vCPUs (AMD EPYC 9755, Intel Xeon 6975P-C).", "r²SCAN+rVV10 single points in our DFT code, with a search for lower electronic states and Bader charges (96 atoms): 772 s on 8 vCPUs (AMD EPYC 9755).", "the phases, bands and saddle relaxed again in r²SCAN, in our DFT code, with steps from PET-MAD (96 atoms): 562 s on 8 vCPUs (AMD EPYC 9755).", "r²SCAN single points in our DFT code, with a search for lower electronic states (96 atoms): 276 s on 8 vCPUs (AMD EPYC 9755).", "the phases, bands and saddle relaxed again in PBEsol, in our DFT code, with steps from PET-MAD (96 atoms): 476 s on 8 vCPUs (AMD EPYC 9755).", "PBEsol single points in our DFT code, with a search for lower electronic states (96 atoms): 70 s on 8 vCPUs (AMD EPYC 9755).", "the phases, bands and saddle relaxed again in LDA, in our DFT code, with steps from PET-MAD (96 atoms): 543 s on 8 vCPUs (AMD EPYC 9755).", "LDA single points in our DFT code, with a search for lower electronic states (96 atoms): 68 s on 8 vCPUs (AMD EPYC 9755).", "HSE06 single points in our DFT code, with a search for lower electronic states (96 atoms): 60 s on one H100.", "r²SCAN+rVV10 single points in our DFT code, with a search for lower electronic states and Berry phases (96 atoms): 532 s on 8 vCPUs (AMD EPYC 9755).", "r²SCAN single points in our DFT code, with a search for lower electronic states and Berry phases (96 atoms): 562 s on 8 vCPUs (AMD EPYC 9755).", "PBEsol single points in our DFT code, with a search for lower electronic states and Berry phases (96 atoms): 123 s on 8 vCPUs (AMD EPYC 9755).", "LDA single points in our DFT code, with a search for lower electronic states and Berry phases (96 atoms): 148 s on 8 vCPUs (AMD EPYC 9755)."]}